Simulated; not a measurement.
{"film": "amorphous In–Zn oxide (In:Zn = 1:1)", "defect": "one H in an oxygen vacancy", "method": "Plane-wave PAW DFT in VASP 6.6.1, with the potentials In_d, Ga_d_GW, Zn, O and H, at 450 eV, in a periodic amorphous cell of about 72 metal atoms, made self-consistent at the one k-point (¼, ¼, ¼). Each run begins with a rough one in PBEsol, which in a charged cell gives a BRMIX warning, as it starts from neutral atoms. Every run is a single point at a structure that r²SCAN relaxed in our DFT code, in a cell that a learned potential had quenched. A defect's structure is a minimum from a search about one site. It needn't be the lowest there, nor its charge the stable one. The cell has one defect for about 100 O, and a uniform background cancels any charge. Its O are matched to the perfect film's by the least movement, which also names any vacant site, and a distance from the defect is from the nearest of that site and its H. r²SCAN and LAK are meta-GGAs, and HSE06 is a screened hybrid. A hyperfine coupling, as ESR or ENDOR sees it, is between the cell's one unpaired electron and a nucleus, with the atoms at rest, scalar relativity and no spin–orbit coupling. It has an isotropic (Fermi contact) part and a dipolar one, and its principal values include both. The core's polarisation is included for O, and left out for the metals. The nuclear g-factors are 5.586 for ¹H, −0.758 for ¹⁷O, 1.231 for ¹¹⁵In, 1.344 for ⁶⁹Ga and 0.350 for ⁶⁷Zn, from PySCF's table. An atom's spin is that within its own sphere, so the atoms' spins add up to less than one, and H's small sphere holds only about 37% of a neutral H atom's. The spread is the share of the atoms over which the spin lies, by the participation ratio of their spins' sizes. The pattern's standard deviation is that in field of all the ESR lines together, resolved splittings included, from the couplings of all the cell's In, Ga and H, taken as those isotopes, over all directions, at a g of 2 and in a much greater field. It isn't one line's width, and where one nucleus gives most of it, ESR may see separate lines. In, Ga and Zn count as bonded to O within 2.65, 2.35 and 2.5 Å, and to H within 2.45, 2.2 and 2.25, and H to O within 1.3.", "film's_making": "The film is modelled by 7 cubic, periodic and stoichiometric cells of 162 atoms, with no surface and no hydrogen of their own. A learned potential cooled each from a melt, at 10 K/ps from 1,900 to 700 K, at no pressure. 5 more of this film's cells were dropped for beginning to crystallise. r²SCAN relaxed the cells to zero pressure, though a cube keeps a shear stress of about 1 GPa, and aged them: it put a vacancy (neutral, and +2) or a proton at each O, or a hydride beside each metal atom, relaxed, undid that and relaxed again, and kept any form that was over 0.04 eV lower with no O–O or metal–metal bond. A wider search can still find lower ones. A sputtered or ALD film isn't made so, and its structure may differ.", "known_errors": "Such a form is almost never the stable one, and many sites have none. Of about 2,100, 99% lay over the mean of the two neighbouring charges in HSE06, and a neutral H atom by 1.7 to 3.2 eV. In eight small radicals in r²SCAN, each element's largest principal values were on average within 3% of those of PySCF with all electrons. In another, whose spin lies in a p orbital of O, r²SCAN's isotropic part there was 50% too large, and HSE06's 4%. At a Zn with spin in its d shell, the core's term that is left out can exceed the isotropic coupling. In six defects' cells in r²SCAN, four k-points moved the largest isotropic coupling by at most 3%, though in three the gap closed, so a larger cell, which wasn't tried, might not hold the electron so. LAK's and HSE06's values are at r²SCAN's structure, and would differ at their own. No second code has repeated a film.", "lab_check": "Against the largest principal values at ten nuclei, of interstitial Zn in ZnSe, H in CaF₂, muonium in MgO and the radicals ZnH, GaO and InO, HSE06's median miss was 5%, with eight within 30%, which passes our bars of 15% and three quarters. r²SCAN's was 5%, and LAK's 6%. But the only Ga and In among them, in GaO and InO, were 46 and 68% too small in HSE06, 30 and 44% in r²SCAN, and 10 and 12% in LAK. We found no measured coupling of a vacancy, or in a film.", "series": "Hyperfine couplings: single H atoms in oxygen vacancies in amorphous In–Zn oxide (In:Zn = 1:1)", "cell": {"name": "cell 5, site 127", "atoms_with_no_defect": "In36 Zn36 O90", "side_Å": 12.79, "film's_density_g/cm³": 6.32}, "charge": "0", "hydrogen_is": "H on metal", "metals_about_the_vacant_site_in_the_perfect_film": "InZn2", "atoms_within_4_Å_of_the_defect_or_described_below,_by_their_numbers_in_this_cell,_xyz_in_Å": "the vacant site: 0.46 0.16 0.30; H 161: 0.00 0.00 0.00; Zn 51: -0.26 1.35 -0.84; Zn 55: 0.57 -1.30 -0.87; O 98: 0.93 -1.03 2.40; In 12: 2.08 0.66 2.38; O 110: 0.12 -2.80 0.22; O 124: 1.13 2.80 -0.74; O 132: -2.06 -1.15 1.73; O 151: 0.82 2.26 2.47; O 152: -0.12 1.38 -2.79; O 76: 3.39 1.22 0.85; Zn 49: 3.54 -0.26 -0.42; O 81: -2.01 2.36 -0.92; O 100: 0.82 -1.65 -2.69; Zn 40: 2.88 3.00 0.14; In 3: -0.92 -1.26 3.47; In 30: -1.98 -3.06 0.87; In 32: 1.45 -2.99 2.09; Zn 46: 0.63 -0.10 -3.80; In 1: 5.58 1.99 0.27; Zn 60: 3.78 -2.70 -1.52", "about_this_form": ["This form is a separate and much higher structure, and not the next lower charge's form with one electron fewer."], "electrons": "one more than O²⁻, OH⁻, H⁻ and H₂ need", "spin's_spread": {"r²SCAN": 0.042, "LAK": 0.041, "HSE06": 0.036}, "atom_with_the_most_spin_in_its_sphere": {"r²SCAN": "Zn 49", "LAK": "Zn 49", "HSE06": "Zn 49"}, "nuclei,_which_are_any_H_and_the_atoms_with_the_most_spin_or_contact_density": [{"nucleus": "¹H of atom 161", "neighbours_(and_how_many_O_each_metal_has)": "Zn at 1.61 Å (3 O), Zn at 1.66 Å (2 O); nearest O at 2.77 and 2.81 Å", "spin_in_s,_p_and_d": {"r²SCAN": "0.008 0.000 0.000", "LAK": "0.008 0.000 0.000", "HSE06": "0.007 0.000 0.000"}, "isotropic_coupling_MHz": {"r²SCAN": 31.2, "LAK": 32.0, "HSE06": 28.1}, "principal_values_MHz": {"r²SCAN": [29.3, 29.8, 34.4], "LAK": [30.2, 30.8, 35.1], "HSE06": [26.2, 26.5, 31.8]}}, {"nucleus": "⁶⁷Zn of atom 49", "neighbours": "O at 1.93 and 1.95 Å; nearest metal Zn at 2.69 Å", "from_the_defect_Å": 3.19, "in_the_perfect_film": "O at 1.93, 1.96, 2.02 and 2.08 Å; nearest metal Zn at 2.93 Å", "moved_from_there_Å": 1.17, "spin_in_s,_p_and_d": {"r²SCAN": "0.139 0.075 -0.011", "LAK": "0.147 0.079 -0.014", "HSE06": "0.147 0.074 -0.007"}, "isotropic_coupling_MHz": {"r²SCAN": 640, "LAK": 655, "HSE06": 660}, "principal_values_MHz": {"r²SCAN": [629, 629, 661], "LAK": [644, 645, 677], "HSE06": [648, 649, 682]}}, {"nucleus": "¹⁷O of atom 76", "neighbours_(and_how_many_O_each_metal_has)": "Zn at 1.95 Å (2 O), Zn at 1.98 Å (4 O), In at 2.10 Å (4 O), In at 2.39 Å (6 O)", "from_the_defect_Å": 3.16, "in_the_perfect_film": "Zn at 1.95 Å (4 O), Zn at 1.96 Å (4 O), In at 2.17 Å (5 O), In at 2.47 Å (6 O)", "moved_from_there_Å": 0.36, "spin_in_s,_p_and_d": {"r²SCAN": "0.005 0.048 0.000", "LAK": "0.005 0.053 0.000", "HSE06": "0.005 0.046 0.000"}, "isotropic_coupling_MHz": {"r²SCAN": -44.0, "LAK": -44.7, "HSE06": -45.5}, "principal_values_MHz": {"r²SCAN": [-34.0, -34.9, -63.2], "LAK": [-34.7, -35.3, -64.0], "HSE06": [-35.6, -36.5, -64.5]}}, {"nucleus": "¹⁷O of atom 100", "from_the_defect_Å": 3.26, "moved_from_there_Å": 0.23, "spin_in_s,_p_and_d": {"r²SCAN": "0.002 0.042 0.000", "LAK": "0.003 0.044 0.000", "HSE06": "0.002 0.036 0.000"}, "isotropic_coupling_MHz": {"r²SCAN": -19.4, "LAK": -21.5, "HSE06": -18.1}, "principal_values_MHz": {"r²SCAN": [-11.3, -11.3, -35.6], "LAK": [-13.5, -13.5, -37.5], "HSE06": [-10.9, -10.9, -32.5]}}, {"nucleus": "⁶⁷Zn of atom 60", "neighbours": "O at 1.87, 1.93 and 1.95 Å; nearest metal Zn at 2.69 Å", "from_the_defect_Å": 4.74, "in_the_perfect_film": "O at 1.90, 1.98, 1.99 and 2.03 Å; nearest metal Zn at 2.97 Å", "moved_from_there_Å": 0.2, "spin_in_s,_p_and_d": {"r²SCAN": "0.000 0.014 0.021", "LAK": "-0.001 0.014 0.021", "HSE06": "0.002 0.016 0.017"}, "isotropic_coupling_MHz": {"r²SCAN": -2.5, "LAK": -8.5, "HSE06": 5.5}, "principal_values_MHz": {"r²SCAN": [-7.6, -8.1, 8.2], "LAK": [2.8, -13.9, -14.3], "HSE06": [-0.1, 0.5, 15.9]}}, {"nucleus": "⁶⁷Zn of atom 55", "neighbours": "O at 1.87 and 1.91 Å; H at 1.66 Å; nearest metal Zn at 2.78 Å", "from_the_defect_Å": 1.66, "in_the_perfect_film": "O at 1.90, 1.91, 2.03 and 2.06 Å; nearest metal Zn at 3.01 Å", "moved_from_there_Å": 0.38, "spin_in_s,_p_and_d": {"r²SCAN": "0.000 0.012 0.012", "LAK": "-0.003 0.010 0.014", "HSE06": "0.001 0.014 0.010"}, "isotropic_coupling_MHz": {"r²SCAN": -3.5, "LAK": -12.2, "HSE06": 0.5}, "principal_values_MHz": {"r²SCAN": [3.9, -6.1, -8.3], "LAK": [-4.4, -15.0, -17.2], "HSE06": [-2.3, -4.1, 7.9]}}, {"nucleus": "⁶⁷Zn of atom 51", "neighbours": "O at 1.96, 2.01 and 2.02 Å; H at 1.61 Å; nearest metal Zn at 2.78 Å", "from_the_defect_Å": 1.61, "in_the_perfect_film": "O at 1.84, 1.98, 1.99 and 2.06 Å; nearest metal Zn at 2.80 Å", "moved_from_there_Å": 0.12, "spin_in_s,_p_and_d": {"r²SCAN": "0.003 0.003 0.002", "LAK": "0.003 0.003 0.002", "HSE06": "0.003 0.003 0.001"}, "isotropic_coupling_MHz": {"r²SCAN": 13.1, "LAK": 13.0, "HSE06": 12.0}, "principal_values_MHz": {"r²SCAN": [12.2, 12.7, 14.6], "LAK": [12.0, 12.5, 14.4], "HSE06": [11.1, 11.6, 13.3]}}, {"nucleus": "¹¹⁵In of atom 1", "neighbours": "O at 2.10, 2.14, 2.20, 2.23, 2.26 and 2.39 Å; nearest metal Zn at 2.89 Å", "from_the_defect_Å": 5.44, "in_the_perfect_film": "O at 2.08, 2.15, 2.21, 2.22, 2.24 and 2.47 Å; nearest metal Zn at 2.90 Å", "moved_from_there_Å": 0.04, "spin_in_s,_p_and_d": {"r²SCAN": "0.001 0.000 0.000", "LAK": "0.001 0.000 0.000", "HSE06": "0.002 0.000 0.000"}, "isotropic_coupling_MHz": {"r²SCAN": 39.4, "LAK": 26.9, "HSE06": 43.8}, "principal_values_MHz": {"r²SCAN": [38.4, 38.9, 40.9], "LAK": [25.9, 26.8, 28.2], "HSE06": [42.6, 43.1, 45.6]}}], "ESR_pattern's_standard_deviation_mT": {"whole": {"r²SCAN": 4.8, "LAK": 3.9, "HSE06": 5.1}, "without_the_nucleus_that_adds_most": {"r²SCAN": 2.6, "LAK": 2.8, "HSE06": 2.5}}, "run_times": ["r²SCAN single point with spin, and hyperfine couplings, in VASP (162 atoms): 2,413 s on 16 vCPUs (AMD EPYC).", "LAK single point with spin, and hyperfine couplings, in VASP (162 atoms): 2,962 s on 16 vCPUs (AMD EPYC).", "HSE06 single point with spin, and hyperfine couplings, in VASP (162 atoms): 3,479 s on 32 vCPUs (AMD EPYC)."]}